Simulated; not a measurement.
{"formula": "NbRu2Pd", "space_group": "P4/mmm", "property": "Bader charges", "method": {"name": "r²SCAN, with Bader's analysis of the density", "program": "our DFT code", "known_error": "In our tests on over 100 crystals, our DFT code's and VASP's mean charges of an element differed by 0.01 e in the median, and by about 0.3 e at most, in perchlorates, where our DFT code's match a calculation with all the electrons."}, "notes": ["A Bader charge is not an oxidation state: in a salt it's usually smaller, and in an alloy it also counts how the atoms share the space.", "Our own script averages the atoms' charges, and gives any maximum of the density on a bond between two like atoms of a non-metal or metalloid to those atoms.", "Electrons between the atoms, as in an electride, count as an atom's unless the density has a maximum there."], "values": {"mean_charges_e": {"Nb": 1.39, "Ru": -0.38, "Pd": -0.63}, "mean_basin_volumes_Å3": {"Nb": 12.2, "Ru": 15.6, "Pd": 15.4}}, "structure": {"cell": {"a": 3.919, "c": 3.82}, "sites": [["Nb", "1a", 0, 0, 0], ["Ru", "2e", 0, 0.5, 0.5], ["Pd", "1c", 0.5, 0.5, 0]], "relaxed_in": "r²SCAN", "starting_structure": "a calculated one from the Alexandria database"}, "ground_state": {"method": "r²SCAN", "program": "our DFT code", "energy_above_hull_meV_per_atom": 46, "magnetic_order": "none"}, "run_times": {"this_property": ["Our DFT code, r²SCAN single point with Bader charges (4 atoms, 3,456 k-points): 22 s on 4 vCPUs (AMD EPYC)."]}}